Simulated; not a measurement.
{"formula": "Fe2Mo3O8", "space_group": "Cmc2_1", "property": "magnetic ordering temperature, exchange couplings and magnons", "method": {"name": "r²SCAN+U (U = 2.5 eV on Fe and 2.7 eV on Mo) fit to collinear orders' energies, with a classical Monte Carlo", "program": "The DFT code and UppASD 6.0.2", "known_error": "On oxides and fluorides with a U it was mostly too low, and came within a quarter of the measured ordering temperature for 7 of 9 in our first test but only 1 of 11 in a second, where it gave 0.1 to 2 times the measured one, and it was far too high for a ferromagnetic iodide."}, "notes": ["These values belong to the calculated collinear order, which may well not be the real one, and another order would have others.", "The couplings are from the energies of collinear orders, with the relaxed crystal held. 22 runs were made, in cells of up to 52 atoms. The k-meshes have 16 to 32 points.", "The Curie–Weiss temperature is much rougher than an ordering temperature, and can have the wrong sign where couplings compete.", "A coupling's neighbours are the number of such pairs that an atom of its first site has, on average.", "With the same couplings, quantum spins S would have mean-field and Curie–Weiss temperatures (S + 1)/S times as large as these classical ones.", "With a U the couplings and magnons may still be too strong. Classical spins order too low, which can hide that in the temperature.", "An element's sites are numbered as they come in the structure.", "The remaining notes are on the crystal's structure and ground state.", "In our tests on oxides, the gap in r²SCAN with a U missed measured ones by 0.5 eV on average, and was about as often too wide as too narrow.", "r²SCAN+U can choose the wrong magnetic order, or give one to a crystal that really has none.", "With a U, an order of the d orbitals can distort a crystal far more than it really does.", "A U works against bonds between atoms of Mo or W, and favours moments in their place: in our tests with r²SCAN, it removed the pairs of MoO₂'s measured structure, and took the real La₂Mo₂O₇ from 9 to 67 meV per atom above the hull. This crystal has such bonds, so its energy above the hull is probably too high."], "caution": "Some of these results are doubtful; see the notes after them.", "values": {"neel_temperature_K": null, "mean_field_temperature_K": null, "curie_weiss_temperature_K": -37, "model_keeps_the_order": null, "magnon_bandwidth_meV": null, "mean_spins_with_what_they_induce_μB": {"Fe2": 4.0, "Fe1": 4.0}, "chief_couplings": [{"pair": "Fe2–Fe1", "distance_Å": 3.37, "neighbours": 2, "spins": "opposed", "J_meV": -1.86}, {"pair": "Fe2–Fe1", "distance_Å": 3.43, "neighbours": 1, "spins": "opposed", "J_meV": -4.04}, {"pair": "Fe2–Fe2", "distance_Å": 5.78, "neighbours": 2, "spins": "parallel", "J_meV": -1.12}, {"pair": "Fe2–Fe2", "distance_Å": 5.78, "neighbours": 4, "spins": "parallel", "J_meV": -0.41}]}, "measured": ["The measured magnetic order of its Fe atoms is antiferromagnetic, with antiparallel, uncompensated moments in layers that stack antiferromagnetically, at 1.5 K, by elastic neutron scattering, on single crystals (Bao et al., Nature Communications, 2023).", "The measured Néel temperature of its Fe atoms is about 60 K, by dilatometry, on a single crystal (Reschke et al., arXiv:2004.14038, 2020).", "A real order can be non-collinear, or repeat over a longer distance than any of the few arrangements that are calculated.", "Measured on Fe2Mo3O8 (P63mc): Curie-Weiss temperature -75 K (along c)."], "structure": {"cell": {"a": 5.778, "b": 10.014, "c": 10.13}, "sites": [["Fe", "4a", 0, 0.1684, 0], ["Fe", "4a", 0, 0.1685, 0.4403], ["Mo", "4a", 0, 0.3548, 0.7371], ["Mo", "8b", 0.2182, 0.4275, 0.2373], ["O", "4a", 0, 0.0152, 0.8528], ["O", "4a", 0, 0.1654, 0.6345], ["O", "4a", 0, 0.3333, 0.1218], ["O", "4a", 0, 0.4996, 0.3775], ["O", "8b", 0.2342, 0.2449, 0.8471], ["O", "8b", 0.2496, 0.0826, 0.1229]], "relaxed_in": "r²SCAN+U (U = 2.5 eV on Fe and 2.7 eV on Mo)", "starting_structure": "a measured one from the Crystallography Open Database"}, "ground_state": {"method": "r²SCAN+U", "program": "dft", "energy_above_hull_meV_per_atom": 94, "magnetic_order": "antiferromagnetic"}, "notes_on_the_results": {"notes": ["They are fitted to E = −Σ J e·e over pairs of unit vectors, so a positive J favours parallel spins. There are 7 couplings, out to 5.8 Å, which take in those of longer bonds. Of the couplings, 3 are too small to tell from none, and taken as none. The fit misses the energies by 0.41 meV per spin, where those energies span 8.6 meV per spin. So large a misfit could hide weak couplings that matter, so the results are rough.", "All of one atom's couplings add up to: Fe2 +3.88, Fe1 +7.75 meV. In such a sum each counts as positive where it favours this order. In the model, parallel spins lie 7.8 meV per spin above this order, with the structure held.", "Cooled in UppASD, the model ends in a spiral or canted state, 0.13 meV per spin below this order. That gain is 4.4% of the cooled state's energy. In that state the Fe2–Fe1 pairs at 3.37 Å that are opposed in this order have a mean cosine of −0.71, and the Fe2–Fe2 pairs at 5.78 Å that are parallel in this order have a mean cosine of +0.47. The gain is under twice what the fit misses its own energies by, so it doesn't show which state is really lower.", "In a classical Monte Carlo (UppASD) the cooled state orders at 2.8 K, against 24 K in mean field. Since that state isn't the collinear order that was calculated, neither of its temperatures is given as a value. In one direction its order has next to no stiffness, since its layers or chains are hardly coupled or since couplings cancel, and a lone layer or chain of such spins never quite orders. So the Monte Carlo's figure is only an estimate: the temperature at which the order spreads across the finite sample that was simulated, or across one of its layers. Whether and where the real crystal orders would depend on its anisotropy and on quantum fluctuations, which are left out.", "The remaining notes are on the crystal's structure and ground state.", "The crystal's structure is within 0.1 Å of space group P6_3mc.", "The crystal's relaxation began in space group P6_3mc with 26 atoms in the primitive cell, and didn't keep that symmetry.", "Started from a learned potential's guess instead, DFT relaxes the crystal into another form, with space group Cmc2_1 and 12.08 Å³ per atom, which is 5 meV per atom lower, and which the energy above the hull doesn't count."]}, "run_times": {"this_property": ["r²SCAN+U single point, 4 runs (26 atoms, 32 k-points, spin-polarised): 51 to 75 s each on 4 vCPUs (AMD EPYC), summing to 4.2 min.", "r²SCAN+U single point, 18 runs (52 atoms, 16 k-points, spin-polarised): 38 s to 1.8 min each on 16 vCPUs (AMD EPYC), summing to 21 min.", "UppASD, classical Heisenberg Monte Carlo temperature scan with the model's ground state (4 spins and 12 couplings per cell, supercells of some thousands of spins): 89 s on 16 vCPUs (AMD EPYC).", "Together these used 6.2 vCPU-hours."]}}